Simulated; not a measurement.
{"formula": "Ag15InSn4", "space_group": "P4/mmm", "property": "plasma frequency and Fermi velocity", "method": {"name": "r²SCAN", "program": "The DFT code and BoltzTraP2 26.3.1", "known_error": "In our tests on 28 metals, its plasma frequencies missed the measured ones by 13% in the median and were mostly too high, most of all in the magnets Fe and FeSn, at 1.7 and 2.6 times the measured."}, "notes": ["BoltzTraP2 interpolated the bands from 2604 irreducible k-points. The sums over the Fermi surface are at 300 K, without spin–orbit coupling. The plasma frequency is Drude's, unscreened. All electrons are taken to have one mean free path λ, which isn't calculated. Correlations that make electrons heavier are left out.", "The remaining notes are on the crystal's structure and ground state.", "r²SCAN puts grey tin, the reference for Sn, about 0.1 eV per atom too far below white tin, the metal (against the real difference in Mehl et al., arXiv:2010.07168). So a metal's formation energy can be about 0.1 eV too high for each Sn atom, as our fit to measured intermetallics also finds, with a wide scatter. That changes its energy above the hull only where elemental Sn is a competing phase."], "values": {"plasma_frequency_eV": 7.06, "rms_fermi_velocity_1e5_m_per_s": 11.0, "resistivity_times_mean_free_path_1e-16_ohm_m2": 11.3, "lowest_plasma_frequency_eV": 6.56, "highest_plasma_frequency_eV": 7.3, "resistivity_times_mean_free_path_along_best_axis_1e-16_ohm_m2": 10.5, "resistivity_times_mean_free_path_along_worst_axis_1e-16_ohm_m2": 13.5}, "structure": {"cell": {"a": 4.216, "c": 21.106}, "sites": [["Ag", "1a", 0, 0, 0], ["Ag", "2e", 0, 0.5, 0.5], ["Ag", "2g", 0, 0, 0.199], ["Ag", "2g", 0, 0, 0.3995], ["Ag", "4i", 0, 0.5, 0.0985], ["Ag", "4i", 0, 0.5, 0.2992], ["In", "1c", 0.5, 0.5, 0], ["Sn", "2h", 0.5, 0.5, 0.199], ["Sn", "2h", 0.5, 0.5, 0.3996]], "relaxed_in": "r²SCAN", "starting_structure": "a calculated one from the Alexandria database"}, "ground_state": {"method": "r²SCAN", "program": "dft", "energy_above_hull_meV_per_atom": 40, "magnetic_order": "none"}, "notes_on_the_results": {"notes": ["The plasma frequency is 7.30 eV in the ab plane and 6.56 along c, with a root mean square of 7.06. On their own k-mesh, these sums have 0.30 states per eV and atom at the Fermi level.", "The resistivity times λ is 10.5 × 10⁻¹⁶ Ω m² in the ab plane and 13.5 along c, with a harmonic mean of 11.3."]}, "run_times": {"this_property": ["r²SCAN single point with band energies, 17 runs (20 atoms, 128 k-points): from 15 s (bands at 40 k-points) to 2.7 min (bands at 434 k-points) on 16 vCPUs, summing to 19 min.", "BoltzTraP2, band interpolation and Boltzmann transport, 6 runs (20 atoms, 11 bands): from 8 s (40 irreducible k-points) to 61 s (2,604 irreducible k-points) on 4 vCPUs (AMD EPYC), summing to 2.1 min.", "Together these used 5.1 vCPU-hours."]}}